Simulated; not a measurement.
{"formula": "Sr3CaFe4O12", "space_group": "P4/mmm", "property": "electric field gradients and quadrupole couplings", "method": {"name": "r²SCAN+U (U = 2.5 eV on Fe)", "program": "dft", "known_error": "In our tests on 74 crystals, none a known magnet or with a U, 83 quadrupole couplings lay typically 10% from the measured ones, but small ones can be far off, and in four salts with nearly degenerate d orbitals Fe's Mössbauer splittings were mostly 1.6 to 3 times too large."}, "notes": ["The gradients are for atoms at rest. Vzz is the tensor's principal value of largest size. A coupling is the size of eQVzz/h, for the isotope's tabulated quadrupole moment Q (Stone, IAEA, INDC(NDS)-0833, 2021). A site's number counts its element's sites in the structure's order.", "The gradients are those of the magnetic state, whose order, uneven filling of the orbitals or slight distortion can give a site a gradient or an asymmetry that the structure's symmetry forbids. Where it makes a site's atoms differ, the largest is given. An NQR line leaves out the hyperfine field of that order, which would split it.", "The remaining notes are on the crystal's structure and ground state.", "r²SCAN+U can choose the wrong magnetic order, or give one to a crystal that really has none."], "caution": "Some of these results are doubtful; see the notes after them.", "values": {"sites": {"Sr1": {"Vzz_1e21_V_per_m2": 0.75, "asymmetry": 0.0, "isotope": "87Sr", "quadrupole_coupling_size_MHz": 5.51, "highest_NQR_line_MHz": 0.919}, "Sr2": {"Vzz_1e21_V_per_m2": 0.4, "asymmetry": 0.0, "isotope": "87Sr", "quadrupole_coupling_size_MHz": 2.95, "highest_NQR_line_MHz": 0.492}, "Sr3": {"Vzz_1e21_V_per_m2": -0.29, "asymmetry": 0.0, "isotope": "87Sr", "quadrupole_coupling_size_MHz": 2.14, "highest_NQR_line_MHz": 0.357}, "Ca": {"Vzz_1e21_V_per_m2": -0.24, "asymmetry": 0.0, "isotope": "43Ca", "quadrupole_coupling_size_MHz": 0.232, "highest_NQR_line_MHz": 0.05}, "Fe": {"Vzz_1e21_V_per_m2": null}, "O1": {"Vzz_1e21_V_per_m2": 12.6, "asymmetry": 0.08, "Vzz_axis": "along c (towards a neighbouring Fe)", "isotope": "17O", "quadrupole_coupling_size_MHz": 7.81, "highest_NQR_line_MHz": 2.34}, "O2": {"Vzz_1e21_V_per_m2": 12.2, "asymmetry": 0.02, "Vzz_axis": "along c (towards a neighbouring Fe)", "isotope": "17O", "quadrupole_coupling_size_MHz": 7.56, "highest_NQR_line_MHz": 2.27}, "O3": {"Vzz_1e21_V_per_m2": 12.5, "asymmetry": 0.05, "Vzz_axis": "at right angles to c (towards a neighbouring Fe)", "isotope": "17O", "quadrupole_coupling_size_MHz": 7.76, "highest_NQR_line_MHz": 2.33}}}, "structure": {"cell": {"a": 5.417, "c": 7.673}, "sites": [["Sr", "1a", 0, 0, 0], ["Sr", "1b", 0, 0, 0.5], ["Sr", "1c", 0.5, 0.5, 0], ["Ca", "1d", 0.5, 0.5, 0.5], ["Fe", "4i", 0, 0.5, 0.2516], ["O", "2e", 0, 0.5, 0.5], ["O", "2f", 0, 0.5, 0], ["O", "8r", 0.252, 0.252, 0.2535]], "relaxed_in": "r²SCAN+U (U = 2.5 eV on Fe)", "starting_structure": "a calculated one from the Materials Project"}, "ground_state": {"method": "r²SCAN+U", "program": "dft", "energy_above_hull_meV_per_atom": 13, "magnetic_order": "ferromagnetic"}, "notes_on_the_results": {"notes": ["In 10²¹ V/m², Vzz comes out as +0.15 (asymmetry 0.56) at Fe. That isn't given as a value, since it changes much with the k-points.", "By Löwdin's projections, O1's p orbital along the axis of Vzz holds 1.48 electrons, and the two across it 1.76 each on average; O2's p orbital along the axis of Vzz holds 1.49 electrons, and the two across it 1.76 each on average; O3's p orbital along the axis of Vzz holds 1.48 electrons, and the two across it 1.76 each on average. These counts move charge from anions to cations, so they compare only between sites with like neighbours, and to about 0.03 electron. In our tests such counts followed large changes of a gradient, but not always those of about 10%.", "At Sr1, Sr2, Sr3 and Ca, a coarser mesh of k-points may change the gradient by up to a quarter, or by 0.04 × 10²¹ V/m² where it is small.", "The remaining notes are on the crystal's structure and ground state.", "The electrons with a U may settle in several states, and this is the lowest that a search found in this cell.", "The crystal comes out as a metal with its U, which suits insulators: a U favours moments, and an order of charges or orbitals that would open a gap can be missed."]}, "run_times": {"this_property": ["r²SCAN+U single point with electric field gradients, 2 runs (20 atoms, spin-polarised): 26 s (392 k-points) and 66 s (810 k-points) on 16 vCPUs (Intel Xeon).", "r²SCAN+U single point (20 atoms, 392 k-points, spin-polarised): 62 s on 16 vCPUs (Intel Xeon).", "Together these used 41 vCPU-minutes."]}}